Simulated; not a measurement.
{"formula": "Ba2PCl", "space_group": "R-3m", "property": "dielectric response", "method": {"name": "r²SCAN perturbation theory for the field, and r²SCAN+rVV10 finite displacements for the vibrations, at 0 K", "program": "dft", "known_error": "In our tests against measurements, in r²SCAN, electronic permittivities of main-group and closed-shell compounds were typically 4% too high (65 crystals), and static ones under 20 were 4% off (85, mostly measured at room temperature)."}, "notes": ["In our tests on crystals that have gaps under 1.5 eV and no Pb or Bi, the electronic permittivity was up to 40% off.", "The indices and the reflectance, at normal incidence, hold well below the gap and above the vibrations, and the polarisability is by Clausius and Mossotti's relation. A single permittivity is a mean over directions, and the single index and the reflectance follow from the mean electronic permittivity. The principal indices are listed lowest first, and the birefringence is their spread.", "Tensors have x along a and y in the plane of a and b, and a Born tensor is that of the atom at its site's listed position, with a row for each direction of the field.", "The listed frequencies are harmonic, at Γ and transverse, with each degenerate set given once. Stability away from Γ wasn't calculated.", "The remaining notes are on the crystal's structure and ground state.", "The gap in r²SCAN+rVV10 is typically 20 to 30% too narrow, by our tests."], "caution": "Some of these results are doubtful; see the notes after them.", "structure": {"cell": {"a": 4.644, "c": 22.351}, "sites": [["Ba", "6c", 0, 0, 0.2579], ["P", "3a", 0, 0, 0], ["Cl", "3b", 0, 0, 0.5]], "relaxed_in": "r²SCAN+rVV10", "starting_structure": "a measured one from the Crystallography Open Database"}, "values": {"static_permittivity": 13.9, "electronic_permittivity": 5.12, "ionic_permittivity": 8.79, "refractive_index": 2.26, "principal_refractive_indices": [2.113, 2.333, 2.333], "birefringence": 0.22, "reflectance_below_the_gap": 0.15, "electronic_polarisability_Å3_per_formula_unit": 19.2, "static_permittivity_tensor": [[15.8, 0, 0], [0, 15.8, 0], [0, 0, 10.1]], "electronic_permittivity_tensor": [[5.44, 0, 0], [0, 5.44, 0], [0, 0, 4.46]], "born_charges_e": [{"site": "Ba", "mean": 2.45, "tensor": [[2.65, 0, 0], [0, 2.65, 0], [0, 0, 2.06]]}, {"site": "P", "mean": -3.22, "tensor": [[-3.7, 0, 0], [0, -3.7, 0], [0, 0, -2.26]]}, {"site": "Cl", "mean": -1.68, "tensor": [[-1.59, 0, 0], [0, -1.59, 0], [0, 0, -1.86]]}], "infrared_active_frequencies_cm-1": [101, 121, 181, 226], "permittivity_that_each_adds": [3.65, 1.57, 3.27, 0.3], "other_optical_frequencies_cm-1": [76, 125], "highest_polar_longitudinal_frequency_cm-1": 263}, "ground_state": {"method": "r²SCAN+rVV10", "program": "dft", "energy_above_hull_meV_per_atom": 0, "magnetic_order": "none"}, "notes_on_the_results": {"notes": ["The least direct gap is only 1.33 eV in r²SCAN+rVV10, whose gaps are usually too narrow, so the electronic permittivity and the figures that grow with it may be too large. In our tests r²SCAN's ε∞ was 7% above measurement in GaAs, but 29% in Cu₂O, whose band edge has d states.", "Of the 8.79 that the ions add to the mean permittivity, 3.65 comes from the vibration at 101 cm⁻¹ (kinetic energy 87% Cl and 12% Ba), 3.27 from that at 181 cm⁻¹ (91% P) and 1.57 from that at 121 cm⁻¹ (83% Cl and 14% Ba). The polar vibrations' mean frequency, weighted by what each adds and taken over inverse squares, is 124 cm⁻¹.", "The lowest optical vibration's kinetic energy is 100% Ba, and the highest one's 89% P.", "The structure's symmetry forbids piezoelectricity."]}, "run_times": {"this_property": ["r²SCAN+rVV10 finite-difference Γ-point phonons with their ground state (4 atoms, 196 k-points): 11 s on 16 vCPUs (AMD EPYC).", "r²SCAN DFPT permittivity and Born charges with their ground state (4 atoms, 196 k-points, further k-points of its own for the field's response): 16 s on 4 vCPUs (AMD EPYC).", "Together these used 4.0 vCPU-minutes."]}}